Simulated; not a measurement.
{"title": "He dissolved in Rh, between its sites and at its vacancies", "series": ["He in elemental metals, at vacancies", "He in elemental metals, between the sites", "Light impurities in Rh, at vacancies", "Light impurities in Rh, between the sites"], "method": "Plane-wave PAW DFT in VASP 6.6.1, in a neutral periodic cell of the ideal crystal, of fixed size, with no spin–orbit coupling. The supercells have no spin, though PBEsol tested the guest's main structures for a moment. The learned potentials PET-MAD-S 1.6 and PET-OMAD-S 1.0 proposed structures and shaped the optimiser's steps, and give none of the values. r²SCAN relaxed them with quicker settings: a coarse 2×2×2 k-mesh, a smearing of 0.2 eV, a cutoff of 400 eV, and softer PAW datasets, some with fewer semicore shells. Those also gave the guest's force constants, by central differences with the host held still. Its final energies are single points at 500 eV, with the recommended or harder datasets, on a 5×5×5 mesh in the coarse mesh's density (Harris's energy), extrapolated from a smearing of 0.1 eV to none. For those each structure was given any symmetry that it had within 0.1 Å, and stretched to those datasets' lattice, which was relaxed at 800 eV. r²SCAN+rVV10, PBEsol and RPBE gave single points at those structures on the coarse mesh, stretched to each one's own lattice (for r²SCAN+rVV10 only to first order, by the pressure), and take r²SCAN's correction for the mesh and its force constants. Each relaxed its own gases and elements.", "search": "Each potential relaxed the guest from starts all over the crystal and within 2.8 Å of each vacancy, and shook the lowest forms. r²SCAN screened the unlike low ones by single points, and relaxed the likeliest. A lower form can be missed, and the guest meets no other defect or guest. Twenty random cases were searched again, harder and from another seed but with the same potentials. They gave no lower interstitial, and one trap that was 0.04 eV lower. ", "definitions": "A solution energy is that of putting one guest atom in the crystal, in the lowest form found, and is positive where that costs energy. It's static unless it has the zero-point energies, of the guest and the gas alone. At a vacancy the guest may take the empty site or lie beside it, and the removed atom joins the host. A binding energy is that gained when an interstitial guest meets a vacancy that is already there. A solubility is the guests per host atom in equilibrium with 1 bar of each named gas, for an ideal gas and guests that don't meet. Above about −2 it only says how far the guest's activity must fall for the solution to be dilute, and any compound that the guest forms with the host would cap it. Values at a temperature count the guest's own harmonic vibrations and its equivalent places, but not the host's vibrations, expansion, melting or changes of phase, which can be worth a decade or two. A relaxation volume is the defect's swelling of the crystal at a fixed shape: the rise in the cell's pressure times its volume, over the bulk modulus for an even scaling of the perfect crystal. A free crystal's can differ much where the crystal is anisotropic or its atoms shift under pressure, and a small one even in sign. The strain energy is roughly what the even swelling would release, and hasn't been taken off.", "known_errors": "The main method was set against measurements of helium in metals, few of which are the metals of chips: 3 vacancies' binding or dissociation energies were off by 18% on average (0.52 eV, at worst 0.86, and 3 too high), and their changes between hosts by 21%, with the right sign in 3 of the 3 large ones. That had too few cases for a verdict. Any other quantity here is unchecked. In tests, a still finer mesh moved solution and binding energies by up to 0.07 eV (6%) in eight cases, harder datasets at 600 eV by up to 0.04 eV (1%) in six, and a self-consistent density moved five solution energies by up to 0.03 eV (1%). Seventeen metals' vacancies were within 3% of a second program's. The fine mesh's own correction can be 0.6 eV (20 to 60%), so the other methods, which borrow it, aren't wholly independent. The cell's size wasn't tested. Relaxation volumes come from the coarse mesh, and were up to 12% off for five interstitials, and probably about 20% for copper's vacancy, though one doubtful test gave 50%.", "host": {"name": "Rh", "structure": "face-centred cubic", "space_group": "Fm-3m (225)", "r²SCAN lattice constants, Å": [3.806, 3.806, 3.806], "r²SCAN bulk modulus, under a uniform stretch with no relaxation, GPa": 282, "supercell": "108 sites, about 11 Å or more from their images"}, "forms": {"as an interstitial": {"solution energy, eV": {"from He gas": {"static": {"r²SCAN": 5.1, "r²SCAN+rVV10": 5.17, "PBEsol": 5.16, "RPBE": 5.12}, "with zero-point energies": {"r²SCAN": 5.19, "r²SCAN+rVV10": 5.26, "PBEsol": 5.25, "RPBE": 5.21}}}, "agreement": "r²SCAN, r²SCAN+rVV10, PBEsol and RPBE put the static solution energy from He gas from 5.10 to 5.17 eV, a spread of 1% of r²SCAN's value.", "log₁₀ of the solubility in this form": {"under He": {"100 °C": {"r²SCAN": -74.8, "r²SCAN+rVV10": -75.6, "PBEsol": -75.5, "RPBE": -75.0}, "400 °C": {"r²SCAN": -43.8, "r²SCAN+rVV10": -44.3, "PBEsol": -44.2, "RPBE": -43.9}, "800 °C": {"r²SCAN": -29.4, "r²SCAN+rVV10": -29.7, "PBEsol": -29.7, "RPBE": -29.5}}}, "r²SCAN's lowest form": {"form": "The guest lies 1.64 Å from the nearest site, which is one of Rh.", "guest's nearest atoms' distances, Å": {"Rh": [1.84, 1.84, 1.84, 2.36, 2.36, 2.36]}, "guest's Bader charge, e": -0.1, "guest's Bader volume, Å³": 3.1, "quanta of the guest's vibrations, meV": [52, 67, 67], "relaxation volume, Å³": 7.8, "strain energy of the fixed cell, eV": 0.04, "atoms around the guest (x y z from it, Å)": "Rh 0.40 0.40 -1.76; Rh -1.76 0.40 0.40; Rh 0.40 -1.76 0.40; Rh 0.35 0.35 2.31; Rh 2.31 0.35 0.35; Rh 0.35 2.31 0.35; Rh -1.56 -1.56 -1.56; Rh -1.57 2.25 -1.57; Rh 2.25 -1.57 -1.57; Rh -1.57 -1.57 2.25"}, "other low forms": [{"static energy over that form, eV": {"r²SCAN": 0.15, "r²SCAN+rVV10": 0.17, "PBEsol": 0.21, "RPBE": 0.18}, "in r²SCAN": {"form": "The guest lies 1.65 Å from the nearest site, which is one of Rh.", "guest's nearest atoms' distances, Å": {"Rh": [1.87, 1.87, 1.87, 1.87]}, "guest's Bader charge, e": -0.1, "guest's Bader volume, Å³": 3.2, "quanta of the guest's vibrations, meV": [54, 54, 54], "relaxation volume, Å³": 8.5, "strain energy of the fixed cell, eV": 0.04, "atoms around the guest (x y z from it, Å)": "Rh 1.08 1.08 1.08; Rh -1.08 -1.08 1.08; Rh 1.08 -1.08 -1.08; Rh -1.08 1.08 -1.08; Rh 0.96 0.96 -2.86; Rh -0.96 -0.96 -2.86; Rh 0.96 -0.96 2.86; Rh -0.96 0.96 2.86; Rh -2.86 0.96 0.96; Rh 2.86 -0.96 0.96; Rh 0.96 -2.86 0.96; Rh -0.96 2.86 0.96; Rh -2.86 -0.96 -0.96; Rh 2.86 0.96 -0.96; Rh 0.96 2.86 -0.96; Rh -0.96 -2.86 -0.96"}}]}, "at a vacancy": {"lone vacancy's formation energy, eV": {"r²SCAN": 1.81, "r²SCAN+rVV10": 2.0, "PBEsol": 2.13, "RPBE": 1.72}, "solution energy, with the making of the vacancy, eV": {"from He gas": {"static": {"r²SCAN": 3.34, "r²SCAN+rVV10": 3.5, "PBEsol": 3.66, "RPBE": 3.36}, "with zero-point energies": {"r²SCAN": 3.42, "r²SCAN+rVV10": 3.58, "PBEsol": 3.74, "RPBE": 3.44}}}, "binding energy, eV": {"static": {"r²SCAN": 3.58, "r²SCAN+rVV10": 3.67, "PBEsol": 3.62, "RPBE": 3.48}, "with zero-point energies": {"r²SCAN": 3.59, "r²SCAN+rVV10": 3.68, "PBEsol": 3.64, "RPBE": 3.5}}, "agreement": "r²SCAN, r²SCAN+rVV10, PBEsol and RPBE put the static binding energy from 3.48 to 3.67 eV, a spread of 5% of r²SCAN's value.", "log₁₀ of the vacancies per host atom that would trap half of the guests": {"100 °C": {"r²SCAN": -47.6, "r²SCAN+rVV10": -48.9, "PBEsol": -48.3, "RPBE": -46.4}, "400 °C": {"r²SCAN": -26.1, "r²SCAN+rVV10": -26.7, "PBEsol": -26.4, "RPBE": -25.4}, "800 °C": {"r²SCAN": -16.0, "r²SCAN+rVV10": -16.5, "PBEsol": -16.3, "RPBE": -15.6}}, "log₁₀ of the solubility in this form, with vacancies in equilibrium": {"under He": {"100 °C": {"r²SCAN": -51.7, "r²SCAN+rVV10": -53.8, "PBEsol": -56.1, "RPBE": -51.9}, "400 °C": {"r²SCAN": -31.3, "r²SCAN+rVV10": -32.5, "PBEsol": -33.8, "RPBE": -31.5}, "800 °C": {"r²SCAN": -21.9, "r²SCAN+rVV10": -22.6, "PBEsol": -23.4, "RPBE": -22.0}}}, "in r²SCAN": {"form": "The guest is on a site of Rh, 0.0 Å from its centre.", "guest's nearest atoms' distances, Å": {"Rh": [2.68, 2.68, 2.68, 2.68, 2.68, 2.68, 2.68, 2.68, 2.68, 2.68, 2.68, 2.68]}, "guest's Bader charge, e": -0.09, "guest's Bader volume, Å³": 5.1, "quanta of the guest's vibrations, meV": [53, 53, 53], "relaxation volume, Å³": -1.8, "strain energy of the fixed cell, eV": 0.0, "atoms around the guest (x y z from it, Å)": "Rh -1.90 -1.90 0.00; Rh -1.90 1.90 0.00; Rh 1.90 -1.90 0.00; Rh 1.90 1.90 0.00; Rh 0.00 -1.90 -1.90; Rh 0.00 1.90 -1.90; Rh -1.90 0.00 -1.90; Rh 1.90 0.00 -1.90; Rh 0.00 -1.90 1.90; Rh 0.00 1.90 1.90; Rh -1.90 0.00 1.90; Rh 1.90 0.00 1.90"}}}, "run_times": ["a perfect crystal, relaxed in r²SCAN in VASP, 3 runs (1 atoms): 52 to 137 s each on 32 vCPUs (AMD EPYC, Intel Xeon).", "a perfect crystal, relaxed in PBEsol in VASP, 2 runs (1 atoms): 45 to 50 s each on 32 vCPUs (AMD EPYC).", "a perfect crystal, relaxed in RPBE in VASP, 2 runs (1 atoms): 49 s each on 32 vCPUs (AMD EPYC).", "a perfect crystal, relaxed in r²SCAN+rVV10 in VASP, 2 runs (1 atoms): 92 to 98 s each on 32 vCPUs (AMD EPYC).", "a reference gas, relaxed in r²SCAN in VASP, with its vibrations (1 atoms): 48 s on 16 vCPUs (AMD EPYC).", "a reference gas, relaxed in PBEsol in VASP, with its vibrations (1 atoms): 33 s on 16 vCPUs (AMD EPYC).", "a reference gas, relaxed in RPBE in VASP, with its vibrations (1 atoms): 43 s on 16 vCPUs (AMD EPYC).", "a reference gas, relaxed in r²SCAN+rVV10 in VASP, with its vibrations (1 atoms): 65 s on 16 vCPUs (AMD EPYC).", "single points in r²SCAN and r²SCAN+rVV10 in VASP, with Bader charges by critic2, and r²SCAN's levels on the fine mesh, 7 runs (107 to 109 atoms): 2,896 to 5,579 s each on 32 vCPUs (AMD EPYC, Intel Xeon).", "a PBEsol single point in VASP, on the coarse mesh, 7 runs (107 to 109 atoms): 770 to 1,303 s each on 16 vCPUs (AMD EPYC, Intel Xeon).", "a RPBE single point in VASP, on the coarse mesh, 7 runs (107 to 109 atoms): 973 to 1,672 s each on 16 vCPUs (AMD EPYC, Intel Xeon).", "a search for forms and paths with the learned potential PET-MAD-S 1.6, which only proposes structures (109 atoms): 1,055 s on 8 vCPUs (AMD EPYC).", "a search for forms and paths with the learned potential PET-OMAD-S 1.0, which only proposes structures (109 atoms): 509 s on 8 vCPUs (AMD EPYC).", "the choice of the next runs, with any further paths from the learned potential PET-MAD-S 1.6, 4 runs: 2 to 4 s each on 4 vCPUs (AMD EPYC).", "a r²SCAN single point in VASP, to screen a proposed structure, 6 runs (109 atoms): 718 to 1,307 s each on 16 vCPUs (AMD EPYC).", "a r²SCAN relaxation in VASP, with the guest's force constants, 4 runs (108 to 109 atoms): 3,427 to 4,781 s each on 32 vCPUs (AMD EPYC, Intel Xeon).", "a r²SCAN search for a saddle in VASP, with the guest's force constants and a descent to its ends, 3 runs (109 atoms): 3,818 to 7,839 s each on 32 vCPUs (AMD EPYC, Intel Xeon).", "PBEsol single points in VASP, with and without spin, 3 runs (108 to 109 atoms): 1,914 to 2,136 s each on 16 vCPUs (AMD EPYC, Intel Xeon).", "a search for single sites' forms with the learned potential PET-MAD-S 1.6, which only proposes structures (107 atoms): 250 s on 4 vCPUs (AMD EPYC).", "a search for single sites' forms with the learned potential PET-OMat-S 1.0, which only proposes structures (107 atoms): 107 s on 4 vCPUs (AMD EPYC).", "a r²SCAN relaxation in VASP (107 atoms): 1,115 s on 32 vCPUs (Intel Xeon).", "a search for the guest's forms at a vacancy with the learned potential PET-MAD-S 1.6, which only proposes structures (108 atoms): 279 s on 8 vCPUs (AMD EPYC).", "a search for the guest's forms at a vacancy with the learned potential PET-OMAD-S 1.0, which only proposes structures (108 atoms): 149 s on 8 vCPUs (AMD EPYC)."]}